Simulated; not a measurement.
{"formula": "Y6Sb2Te3S", "space_group": "C2/m", "property": "plasma frequency and Fermi velocity", "method": {"name": "r²SCAN+rVV10", "program": "The DFT code and BoltzTraP2 26.3.1", "known_error": "In our tests on 28 metals, its plasma frequencies missed the measured ones by 13% in the median and were mostly too high, most of all in the magnets Fe and FeSn, at 1.7 and 2.6 times the measured."}, "notes": ["BoltzTraP2 interpolated the bands from 10432 irreducible k-points. The sums over the Fermi surface are at 300 K, without spin–orbit coupling. The plasma frequency is Drude's, unscreened. All electrons are taken to have one mean free path λ, which isn't calculated. Correlations that make electrons heavier are left out."], "values": {"plasma_frequency_eV": 2.44, "rms_fermi_velocity_1e5_m_per_s": 4.57, "resistivity_times_mean_free_path_1e-16_ohm_m2": 39.8, "lowest_plasma_frequency_eV": 1.8, "highest_plasma_frequency_eV": 3.12, "resistivity_times_mean_free_path_along_best_axis_1e-16_ohm_m2": 24.9, "resistivity_times_mean_free_path_along_worst_axis_1e-16_ohm_m2": 65.6}, "structure": {"cell": {"a": 18.797, "b": 4.261, "c": 8.612, "beta": 103.99}, "sites": [["Y", "4i", 0.149, 0, 0.5786], ["Y", "4i", 0.167, 0, 0.0764], ["Y", "4i", 0.4998, 0, 0.2859], ["Sb", "4i", 0.334, 0, 0.1693], ["Te", "2a", 0, 0, 0], ["Te", "4i", 0.3292, 0, 0.6633], ["S", "2c", 0, 0, 0.5]], "relaxed_in": "r²SCAN+rVV10", "starting_structure": "a calculated one from the Alexandria database"}, "ground_state": {"method": "r²SCAN+rVV10", "program": "dft", "energy_above_hull_meV_per_atom": 34, "magnetic_order": "none"}, "notes_on_the_results": {"notes": ["The plasma frequency is 3.12 eV along b, 2.21 at 3° from c and 1.80 at 3° from the normal to the bc plane, with a root mean square of 2.44. On their own k-mesh, these sums have 0.30 states per eV and atom at the Fermi level.", "The resistivity times λ is 24.9 × 10⁻¹⁶ Ω m² along b, 50.1 at 2° from c and 65.6 at 2° from the normal to the bc plane, with a harmonic mean of 39.8."]}, "run_times": {"this_property": ["r²SCAN+rVV10 single point with band energies, 18 runs (12 atoms, 135 k-points): from 10 s (bands at 176 k-points) to 90 s (bands at 1,739 k-points) on 16 vCPUs, summing to 15 min.", "BoltzTraP2, band interpolation and Boltzmann transport, 4 runs (12 atoms, 5 bands): from 2 s (69 irreducible k-points) to 8 s (1,352 irreducible k-points) on 4 vCPUs (AMD EPYC), summing to 16 s.", "BoltzTraP2, band interpolation and Boltzmann transport, 2 runs (12 atoms, 5 bands): 41 s (3,692 irreducible k-points) and 5.8 min (10,432 irreducible k-points) on 32 vCPUs (AMD EPYC).", "Together these used 7.4 vCPU-hours."]}}